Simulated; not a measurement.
{"formula": "CuInSe2", "space_group": "I-42d", "property": "the elastic constants, and the bulk, shear and Young's moduli, in a hybrid", "method": {"name": "small strains in a hybrid, starting from the crystal as relaxed in r²SCANh", "program": "dft", "run_in": "r²SCANh", "as_run": ["The DFT code strained the relaxed crystal in r²SCANh. Its stresses are corrected for a coarse k-mesh by runs of r²SCAN. r²SCAN has next to no gap there, so that correction is rough. With unscreened exchange a metal's shear constants may be further off."], "in_general": "The crystal is strained slightly along each independent direction, in the hybrid that relaxed it and its own magnetic order. Each cell's atoms are relaxed on a coarse k-mesh, and r²SCAN's change of stress on a fine one corrects for that, except in a magnetic or correlated insulator, or where a strain nearly closes r²SCAN's gap. The moduli are Hill's means at 0 K. The DFT code relaxes the crystal and each strained cell's atoms, and gives the stresses. Our own scripts combine them and fit the constants."}, "caution": "Some of these results are doubtful; see the notes after them.", "values": {"bulk_modulus_in_GPa": 62, "shear_modulus_in_GPa": 24, "Young's_modulus_in_GPa": 64}, "structure": {"cell": {"a": 5.795, "c": 11.662}, "sites": [["Cu", "4a", 0, 0, 0], ["In", "4b", 0, 0, 0.5], ["Se", "8d", 0.2236, 0.25, 0.125]], "relaxed_in": "r²SCANh", "starting_structure": "a measured one from the Crystallography Open Database"}, "notes_on_the_results": {"notes": ["The DFT code strained the relaxed crystal in r²SCANh. Its stresses are corrected for a coarse k-mesh by runs of r²SCAN. r²SCAN has next to no gap there, so that correction is rough. With unscreened exchange a metal's shear constants may be further off.", "Elastic constants in GPa (atoms relaxed under strains of about 2%, x along a and y in the plane of a and b): C₁₁ = 80.5, C₁₂ = 52.2, C₁₃ = 52.7, C₃₃ = 82.4, C₄₄ = 34.5, C₆₆ = 33.9.", "A polycrystal, by Hill's mean: bulk modulus 62.1 GPa, shear modulus 24.2 GPa, Young's modulus 64.1 GPa, Poisson's ratio 0.33.", "With 147 k-points on the coarse mesh in place of 75, the bulk and shear moduli are 62.0 and 24.1 GPa, and single strains' stiffnesses move by up to 1%.", "Held at the hybrid's lattice and not its own, and with its atoms relaxed, r²SCAN gives a bulk modulus of 62.5 GPa and a shear modulus of 23.4 GPa."], "on_the_method": {"caveats": ["With 147 k-points on the coarse mesh in place of 75, the bulk and shear moduli are 62.0 and 24.1 GPa, and single strains' stiffnesses move by up to 1%."]}}, "run_times": {"this_calculation": ["r²SCAN relaxation in a fixed cell for the elastic constants, 5 runs (8 atoms, 12×12×12 k-mesh): from 72 s (3 steps) to 4.8 min (6 steps) on 16 vCPUs, summing to 15 min.", "r²SCANh relaxation in a fixed cell for the elastic constants, 4 runs (8 atoms, 75 k-points): from 2.6 min to 10 min (both of those: 3 steps) on 16 vCPUs (AMD EPYC), summing to 21 min.", "r²SCAN single point for the elastic constants, 8 runs (8 atoms): from 7 s (75 k-points) to 19 s (147 k-points) on 4 vCPUs, summing to 1.7 min.", "r²SCAN single point for the elastic constants, 4 runs (8 atoms, 12×12×12 k-mesh): 19 to 41 s each on 16 vCPUs (AMD EPYC), summing to 2.0 min.", "r²SCANh single point for the elastic constants, 4 runs (8 atoms, 147 k-points): 3.0 to 6.2 min each on 16 vCPUs, summing to 19 min.", "Together these used 15 vCPU-hours."]}}